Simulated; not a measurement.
{"formula": "Mg5Si3", "space_group": "I4/mcm", "property": "electric field gradients and quadrupole couplings", "method": {"name": "r²SCAN", "program": "dft", "known_error": "In our tests on 74 crystals, 83 quadrupole couplings of various elements lay typically 10% from the measured ones, and within 25% four times in five, though small ones can be far off."}, "notes": ["The gradients are for atoms at rest. Vzz is the tensor's principal value of largest size. A coupling is the size of eQVzz/h, for the isotope's tabulated quadrupole moment Q (Stone, IAEA, INDC(NDS)-0833, 2021). A site's number counts its element's sites in the structure's order."], "caution": "Some of these results are doubtful; see the notes after them.", "structure": {"cell": {"a": 6.74, "c": 13.609}, "sites": [["Mg", "4c", 0, 0, 0], ["Mg", "16l", 0.1777, 0.6777, 0.1465], ["Si", "4a", 0, 0, 0.25], ["Si", "8h", 0.3772, 0.8772, 0]], "relaxed_in": "r²SCAN", "starting_structure": "a guess, made by putting other elements into another crystal's structure, and relaxing or resizing it with learned potentials"}, "values": {"sites": {"Mg1": {"Vzz_1e21_V_per_m2": 2.67, "asymmetry": 0.0, "Vzz_axis": "along c", "isotope": "25Mg", "quadrupole_coupling_size_MHz": 12.8, "highest_NQR_line_MHz": 3.85}, "Mg2": {"Vzz_1e21_V_per_m2": 0.4, "asymmetry": 0.46, "Vzz_axis": "at right angles to c", "isotope": "25Mg", "quadrupole_coupling_size_MHz": 1.91, "highest_NQR_line_MHz": 0.552}, "Si1": {"Vzz_1e21_V_per_m2": -1.07, "asymmetry": 0.0}, "Si2": {"Vzz_1e21_V_per_m2": -1.19, "asymmetry": 0.52}}}, "ground_state": {"method": "r²SCAN", "program": "dft", "energy_above_hull_meV_per_atom": 132, "magnetic_order": "none"}, "notes_on_the_results": {"notes": ["At Si1 and Si2, a coarser mesh of k-points may change the gradient by up to a quarter, or by 0.04 × 10²¹ V/m² where it is small."]}, "run_times": {"this_property": ["r²SCAN single point with electric field gradients (16 atoms, 600 k-points): 9 s on 16 vCPUs (AMD EPYC).", "r²SCAN single point with electric field gradients (16 atoms, 288 k-points): 14 s on 4 vCPUs (AMD EPYC).", "Together these used 3.3 vCPU-minutes."]}}